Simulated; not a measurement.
{"formula": "Hf2Cu3Au", "space_group": "P4mm", "property": "magnetic moments under pressure", "method": {"name": "r²SCAN, from cells of slightly less and more volume with the shape and atoms relaxed, at 0 K", "program": "dft", "known_error": "In our tests of r²SCAN on three strongly magnetic metals, the net moment's fall with pressure was within 12% of the measured one in two of them, but three times too small in YFe₂, and in 29 crystals whose d ln m/d ln V was 1 or more, another meta-GGA found no magnetic order in half, and typically differed by a factor of two in the rest."}, "notes": ["The values leave out spin–orbit coupling."], "caution": "The crystal's structure or ground state is in some doubt; see the notes after the results.", "structure": {"cell": {"a": 3.343, "c": 8.487}, "sites": [["Hf", "1a", 0, 0, 0], ["Hf", "1b", 0.5, 0.5, 0.4847], ["Cu", "1a", 0, 0, 0.3152], ["Cu", "1a", 0, 0, 0.6529], ["Cu", "1b", 0.5, 0.5, 0.1719], ["Au", "1b", 0.5, 0.5, 0.8148]], "relaxed_in": "r²SCAN", "starting_structure": "a calculated one from the Open Quantum Materials Database"}, "values": {"log_moment_slope_with_log_volume": 0.92, "hydrostatic_bulk_modulus_GPa": 152}, "ground_state": {"method": "r²SCAN", "program": "dft", "energy_above_hull_meV_per_atom": 74, "magnetic_order": "ferromagnetic", "kind_of_order_is_decided_in_this_method": false}, "notes_on_the_results": {"notes": ["With 2% less and more volume (steps of 0.02 in ln V), and the shape and atoms relaxed, in the same magnetic order, the pressure changes by +3.18 and −2.90 GPa, which is a bulk modulus of 152 GPa. Each 1% of volume changes a by 0.37% and c by 0.25%.", "The integral of the spin density's size, which is 0.11 μB per atom, changes by −2.04% when squeezed and by +1.65% when stretched, so d ln m/d ln V is 0.92. The net moment changes by −0.009 and +0.007 μB per formula unit.", "The remaining notes are on the crystal's structure and ground state.", "The magnetic order is undecided, since a rougher run with opposed spins, which are slight within the atomic spheres, ended near or below parallel spins and wasn't followed up. DFT often gives a metal weak moments that the real one lacks, so this one's may not be real."]}, "run_times": {"this_property": ["r²SCAN relaxation in a fixed cell, 7 runs (6 atoms, 968 k-points, spin-polarised): from 11 s (1 step) to 42 s (3 steps) on 16 vCPUs, summing to 2.9 min."]}}